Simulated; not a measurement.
{"series": "Capture at the levels of C_N in bulk hexagonal BN", "what_changes": "the charge", "about": "These values are gathered from the members' own records, and the series may have further members that aren't given here. A pair of members is compared in the methods that have both. The methods disagree on it if two put it in opposite orders, each by more than any stated margin, and it's otherwise too close to tell if one is within that margin. Signs are counted likewise. A percentage is null where the mean size is within the margin. Agreement between methods doesn't show that they're right.", "quantities": [{"quantity": "the level above the valence band, in eV", "methods_and_checks": ["DFT, in supercells of 120 to 224 sites, with the screened hybrid HSE06, r²SCAN with 1/ε∞ of exact exchange (DD-r²SCAN), the middle-range hybrid HISS and plain r²SCAN. Each has its own band edges and its own curves, along the line between the two charges' minima. A small v is a vacancy. HSE06's levels passed their lab check, missing 55 measured ones, mostly in Si, Ge and GaN, by 0.13 eV on average (10% of the gap), while HISS's and r²SCAN's failed it. HSE06's differences within a host missed by 0.14 eV, nearly their own mean size, its only three in oxides were about 0.4 eV too shallow, and no gate oxide or silicon nitride was checked."], "members": [{"member": "(+1/0)", "note": "It's outside the gap in r²SCAN.", "HSE06": 0.07, "DD-r²SCAN": 0.4, "HISS": 0.21, "r²SCAN": -0.17}, {"member": "(0/-1)", "HSE06": 2.43, "DD-r²SCAN": 3.11, "HISS": 2.97, "r²SCAN": 1.92}], "agreement": {"margin": 0.03, "all methods": {"on_each_pair's_order": {"disagree": 0}}, "DD-r²SCAN against HSE06": {"on_each_member's_sign": {"agree": 2, "disagree": 0}, "on_each_pair's_order": {"disagree": 0}, "mean_difference": 0.505, "mean_absolute_difference_as_percent_of_the_mean_size": 40.4, "mean_absolute_difference_in_changes_between_members_as_percent_of_their_mean_size": 14.8}, "HISS against HSE06": {"on_each_member's_sign": {"agree": 2, "disagree": 0}, "on_each_pair's_order": {"disagree": 0}, "mean_difference": 0.34, "mean_absolute_difference_as_percent_of_the_mean_size": 27.2, "mean_absolute_difference_in_changes_between_members_as_percent_of_their_mean_size": 16.9}, "r²SCAN against HSE06": {"on_each_pair's_order": {"disagree": 0}, "mean_difference": -0.375, "mean_absolute_difference_as_percent_of_the_mean_size": 30.0, "mean_absolute_difference_in_changes_between_members_as_percent_of_their_mean_size": 11.4}}}, {"quantity": "the mean of the two charges' relaxation energies, in eV", "methods_and_checks": ["DFT, in supercells of 120 to 224 sites, with the screened hybrid HSE06, r²SCAN with 1/ε∞ of exact exchange (DD-r²SCAN), the middle-range hybrid HISS and plain r²SCAN. Each has its own band edges and its own curves, along the line between the two charges' minima. A small v is a vacancy. These missed their lab check: 20 in HSE06, mostly in GaN, were too large by 0.17 eV on average (53% of their mean), as an offset and not a factor, though changes within a host were good to 28%."], "members": [{"member": "(+1/0)", "HSE06": 0.23, "DD-r²SCAN": 0.27, "HISS": 0.31, "r²SCAN": 0.17}, {"member": "(0/-1)", "HSE06": 0.42, "DD-r²SCAN": 0.45, "HISS": 0.47, "r²SCAN": 0.39}], "agreement": {"margin": 0.03, "all methods": {"on_each_member's_sign": {"agree": 2, "disagree": 0}, "on_each_pair's_order": {"disagree": 0}}, "DD-r²SCAN against HSE06": {"on_each_member's_sign": {"agree": 2, "disagree": 0}, "on_each_pair's_order": {"disagree": 0}, "mean_difference": 0.035, "mean_absolute_difference_as_percent_of_the_mean_size": 10.8, "mean_absolute_difference_in_changes_between_members_as_percent_of_their_mean_size": 5.3}, "HISS against HSE06": {"on_each_member's_sign": {"agree": 2, "disagree": 0}, "on_each_pair's_order": {"disagree": 0}, "mean_difference": 0.065, "mean_absolute_difference_as_percent_of_the_mean_size": 20.0, "mean_absolute_difference_in_changes_between_members_as_percent_of_their_mean_size": 15.8}, "r²SCAN against HSE06": {"on_each_member's_sign": {"agree": 2, "disagree": 0}, "on_each_pair's_order": {"disagree": 0}, "mean_difference": -0.045, "mean_absolute_difference_as_percent_of_the_mean_size": 13.8, "mean_absolute_difference_in_changes_between_members_as_percent_of_their_mean_size": 15.8}}}, {"quantity": "the classical barrier to capturing a hole, in eV, where the level is in the gap and the curves give one under 2.5", "methods_and_checks": ["DFT, in supercells of 120 to 224 sites, with the screened hybrid HSE06, r²SCAN with 1/ε∞ of exact exchange (DD-r²SCAN), the middle-range hybrid HISS and plain r²SCAN. Each has its own band edges and its own curves, along the line between the two charges' minima. A small v is a vacancy. These missed their lab check: half of 16 in HSE06 were 0.12 to 2.3 eV where the measured activation energy is under 0.09, so a high one doesn't show that the real capture is slow."], "members": [{"member": "(+1/0)", "HSE06": 0.03, "DD-r²SCAN": 0.02, "HISS": 0.01}, {"member": "(0/-1)", "note": "HSE06's is over 2.5. r²SCAN's rests on an extended curve."}]}]}